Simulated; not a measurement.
{"material": "amorphous Mg₀.₉Nb₀.₁O₁.₁₅ on Si₃Ge", "family": "amorphous insulators on silicon, germanium and other cubic channels", "design": {"channel": "Si3Ge", "host": "Mg", "guest": "Nb", "share": 0.1, "nitrogen": 0}, "what": "one periodic stack of amorphous Mg₀.₉Nb₀.₁O₁.₁₅ and Si₃Ge(001), with two interfaces", "formula": "Mg59Nb6Ge24O90Si64", "method": "A stack is periodic, with two abrupt interfaces on Si₃Ge(001), and has no native oxide, interlayer, hydrogen or fixed charge. The insulator has just enough extra anions to take the electrons of the faces' cut bonds. The channel is an unstrained, ordered cell of eight atoms, and not a random alloy. The insulator was melted and quenched between the faces by the learned potential PET-MAD, with every mass set to 25 u, under restraints that keep the channel whole, its back bonds free of anions, the anions apart and the film unpolarised. Then r²SCAN relaxed it for up to about eight steps at one k-point, with the channel's inner planes held, and lined up the two sides by the potentials at their atoms. The insulator's edges are medians over 6 cells of the glass alone, which PET-MAD quenched and r²SCAN relaxed. They are from PBE0 with 1/ε∞ of exact exchange, in one snapshot of PET-MAD's zero-point and 300 K vibrations. The channel's edges are HSE06's at r²SCAN's lattice, with the valence edge raised as spin–orbit coupling raises r²SCAN's. The code is our DFT code, but for the channel's lattice and spin–orbit shift and the glass's ε∞, which are VASP's.", "check_against_measurements": {"summary": "This method failed its check, against internal photoemission from one group on 12 channels and photoemission from seven groups on silicon. Between channels, a change in the insulator's conduction edge over the channel's valence edge was 0.68 eV off (root mean square), where 0.5 was allowed and predicting no change gives 0.70. A change of insulator was 0.69 eV off for electrons, against 0.64, and 0.87 for holes, against 0.92. Without silica, both were about twice as far off as predicting no change. Against internal photoemission, the conduction edges of insulators other than silica lay 0.5 eV too low on silicon, on average, and 0.5 eV too high on germanium. Barriers for holes were 0.7 eV too high on average, and Al₂O₃'s and HfO₂'s on silicon 0.9 to 2.3 eV too high. Nine of the alloy channels weren't compared, SiGe among them. The channel's gap, which the barrier for electrons subtracts, is unchecked, as are the density, the permittivity and the bonds.", "properties": {}}, "caveats": ["The potential feels no long-range field, and it sets where the ions near the interface end up, and so the interface's dipole. Melting eight pairs again in r²SCAN moved their mean barriers by up to 0.7 eV, and the standard errors leave that out.", "A stack has a gap if r²SCAN gives it over 0.3 eV at its one k-point. The others are averaged in, and the mean is unsound if they are the majority.", "By our own rule, a cell is partly crystallised if its cations' strongest Bragg peak is over half a perfect crystal's. Glassy ones have 0.15 to 0.4 of it, and some lie between.", "The hybrid's gaps of these glasses can miss those of real films by about 2 eV either way. Silica's is 9.9 eV against a measured 8.9 (Afanas'ev and Stesmans, 2000)."], "against_photoemission": "This very pair wasn't compared. In the check's MgO on Si, the insulator's conduction edge over the channel's valence edge is 0.80 eV below one group's measured value, and the barrier for holes is 0.31 eV above what follows from that group's gap of the insulator. This design may miss by another amount.", "this_stack": {"electron_barrier_ev": 1.523, "hole_barrier_ev": 3.317, "r2scan_gap_at_one_k_point_ev": 1.133}, "mean_of_all_stacks": {"electron_barrier_ev": 1.575, "hole_barrier_ev": 3.265, "percent_with_a_gap": 100.0}, "partly_crystallised": false, "strongest_bragg_peak_of_the_cations": 0.242, "mean_atom_of_the_channel_faces": {"bonds_to_insulator_anions": 2.062, "bonds_to_insulator_cations": 0.188, "bonds_along_the_face": 0.0, "share_with_under_four_bonds": 0.0}, "largest_force_left_ev_angstrom": 0.133, "quench_ps": 13.8, "structure_from_learned_potential": {"lattice_angstrom": [[10.99, 0.0, 0.0], [0.0, 10.99, 0.0], [0.0, 0.0, 31.387]], "sites_fractional": [["Si", 0.027, 0.0312, 0.4445], ["Si", 0.2536, 0.2324, 0.4401], ["Si", 0.9806, 0.4864, 0.4387], ["Si", 0.2731, 0.766, 0.4434], ["Si", 0.4826, 0.9697, 0.4392], ["Si", 0.7816, 0.2687, 0.4419], ["Si", 0.5223, 0.5259, 0.4378], ["Si", 0.7406, 0.7233, 0.4369], ["Ge", 0.1312, 0.3736, 0.3987], ["Si", 0.3861, 0.1217, 0.3957], ["Ge", 0.1205, 0.8712, 0.4013], ["Si", 0.3801, 0.6331, 0.3953], ["Ge", 0.6261, 0.3685, 0.3988], ["Si", 0.8865, 0.1308, 0.3971], ["Ge", 0.6259, 0.8666, 0.3951], ["Si", 0.8792, 0.6219, 0.3928], ["Si", 0.0042, 0.253, 0.351], ["Ge", 0.2492, 0.9982, 0.3526], ["Si", 0.0021, 0.7516, 0.3517], ["Ge", 0.253, 0.5031, 0.3523], ["Si", 0.5027, 0.2489, 0.3515], ["Ge", 0.7545, 0.0029, 0.3529], ["Si", 0.5007, 0.7498, 0.349], ["Ge", 0.748, 0.497, 0.3505], ["Si", 0.1236, 0.1264, 0.3064], ["Si", 0.3764, 0.3736, 0.3064], ["Si", 0.1236, 0.6264, 0.3064], ["Si", 0.3764, 0.8736, 0.3064], ["Si", 0.6236, 0.1264, 0.3064], ["Si", 0.8764, 0.3736, 0.3064], ["Si", 0.6236, 0.6264, 0.3064], ["Si", 0.8764, 0.8736, 0.3064], ["Si", 0.9986, 0.0014, 0.2636], ["Si", 0.2514, 0.2486, 0.2636], ["Si", 0.9986, 0.5014, 0.2636], ["Si", 0.2514, 0.7486, 0.2636], ["Si", 0.4986, 0.0014, 0.2636], ["Si", 0.7514, 0.2486, 0.2636], ["Si", 0.4986, 0.5014, 0.2636], ["Si", 0.7514, 0.7486, 0.2636], ["Ge", 0.1236, 0.3736, 0.2198], ["Si", 0.3764, 0.1264, 0.2198], ["Ge", 0.1236, 0.8736, 0.2198], ["Si", 0.3764, 0.6264, 0.2198], ["Ge", 0.6236, 0.3736, 0.2198], ["Si", 0.8764, 0.1264, 0.2198], ["Ge", 0.6236, 0.8736, 0.2198], ["Si", 0.8764, 0.6264, 0.2198], ["Si", 0.9986, 0.2486, 0.1751], ["Ge", 0.2514, 0.0014, 0.1751], ["Si", 0.9986, 0.7486, 0.1751], ["Ge", 0.2514, 0.5014, 0.1751], ["Si", 0.4986, 0.2486, 0.1751], ["Ge", 0.7514, 0.0014, 0.1751], ["Si", 0.4986, 0.7486, 0.1751], ["Ge", 0.7514, 0.5014, 0.1751], ["Si", 0.1236, 0.1264, 0.1313], ["Si", 0.3764, 0.3736, 0.1313], ["Si", 0.1236, 0.6264, 0.1313], ["Si", 0.3764, 0.8736, 0.1313], ["Si", 0.6236, 0.1264, 0.1313], ["Si", 0.8764, 0.3736, 0.1313], ["Si", 0.6236, 0.6264, 0.1313], ["Si", 0.8764, 0.8736, 0.1313], ["Si", 0.9954, 0.0079, 0.0873], ["Si", 0.2472, 0.2497, 0.0861], ["Si", 0.002, 0.5001, 0.0874], ["Si", 0.2432, 0.757, 0.0889], ["Si", 0.501, 0.0028, 0.0869], ["Si", 0.752, 0.2484, 0.0879], ["Si", 0.4951, 0.5103, 0.092], ["Si", 0.7452, 0.7549, 0.0879], ["Ge", 0.1166, 0.3699, 0.0393], ["Si", 0.3856, 0.136, 0.0429], ["Ge", 0.1227, 0.8841, 0.042], ["Si", 0.3866, 0.6487, 0.0503], ["Ge", 0.6175, 0.3851, 0.0502], ["Si", 0.8913, 0.1459, 0.0424], ["Ge", 0.6293, 0.8846, 0.0402], ["Si", 0.8856, 0.6429, 0.0476], ["Si", 0.9701, 0.3038, 0.981], ["Ge", 0.2704, 0.0008, 0.9975], ["Si", 0.9779, 0.7796, 0.999], ["Ge", 0.2854, 0.496, 0.0112], ["Si", 0.4908, 0.2836, 0.0013], ["Ge", 0.7767, 0.0063, 0.9971], ["Si", 0.4795, 0.7812, 0.9988], ["Ge", 0.758, 0.5101, 0.0083], ["Mg", 0.227, 0.58, 0.7705], ["Mg", 0.348, 0.0069, 0.8127], ["O", 0.7899, 0.7749, 0.4827], ["O", 0.5199, 0.9725, 0.6917], ["O", 0.0996, 0.574, 0.8915], ["O", 0.9162, 0.6505, 0.6598], ["O", 0.1264, 0.4505, 0.7885], ["Mg", 0.82, 0.0108, 0.6834], ["Mg", 0.6147, 0.1308, 0.5184], ["O", 0.2415, 0.7053, 0.4891], ["Mg", 0.5393, 0.353, 0.6513], ["Mg", 0.6024, 0.9245, 0.848], ["O", 0.5085, 0.9744, 0.5938], ["O", 0.2714, 0.3948, 0.8789], ["Mg", 0.177, 0.741, 0.6693], ["O", 0.7326, 0.0148, 0.5464], ["Mg", 0.3524, 0.9385, 0.9114], ["Mg", 0.2933, 0.4796, 0.6888], ["O", 0.7443, 0.2914, 0.8901], ["O", 0.7627, 0.0235, 0.8518], ["O", 0.8138, 0.8817, 0.6381], ["O", 0.5532, 0.7372, 0.5324], ["Mg", 0.6247, 0.6665, 0.9104], ["O", 0.6501, 0.5241, 0.744], ["Mg", 0.489, 0.7983, 0.5859], ["O", 0.7377, 0.5414, 0.9503], ["Mg", 0.04, 0.0601, 0.7388], ["Mg", 0.1691, 0.125, 0.5137], ["O", 0.9174, 0.4264, 0.7235], ["Mg", 0.3847, 0.6499, 0.5235], ["O", 0.2366, 0.7924, 0.9066], ["O", 0.3079, 0.1856, 0.8127], ["O", 0.5605, 0.465, 0.5656], ["Mg", 0.9012, 0.6724, 0.5185], ["Mg", 0.8786, 0.1269, 0.5315], ["O", 0.9932, 0.023, 0.4945], ["Mg", 0.7295, 0.4172, 0.5808], ["O", 0.6592, 0.7627, 0.7194], ["O", 0.1771, 0.5701, 0.6513], ["O", 0.0738, 0.2241, 0.7622], ["O", 0.7469, 0.2112, 0.4876], ["Mg", 0.6288, 0.1492, 0.9114], ["O", 0.8811, 0.8802, 0.9801], ["O", 0.7424, 0.0217, 0.7403], ["O", 0.0104, 0.4093, 0.9443], ["Mg", 0.7243, 0.3904, 0.8357], ["Mg", 0.5196, 0.4059, 0.7554], ["O", 0.5397, 0.3682, 0.8187], ["Mg", 0.3572, 0.6651, 0.9247], ["O", 0.5566, 0.0007, 0.4823], ["O", 0.3034, 0.721, 0.7945], ["O", 0.8877, 0.7012, 0.8924], ["Nb", 0.771, 0.0911, 0.7958], ["O", 0.971, 0.1114, 0.6847], ["O", 0.2909, 0.5087, 0.5463], ["Mg", 0.4267, 0.4557, 0.8559], ["Mg", 0.8952, 0.6189, 0.8351], ["O", 0.4603, 0.2019, 0.6377], ["O", 0.5827, 0.0636, 0.8001], ["O", 0.9392, 0.0322, 0.7915], ["Mg", 0.2984, 0.5613, 0.6047], ["Mg", 0.4407, 0.7429, 0.8331], ["O", 0.796, 0.5378, 0.5382], ["O", 0.0044, 0.9219, 0.8908], ["O", 0.2143, 0.3188, 0.6973], ["Mg", 0.9543, 0.7853, 0.6143], ["O", 0.0504, 0.7386, 0.833], ["O", 0.7964, 0.2585, 0.7956], ["O", 0.8798, 0.3802, 0.456], ["O", 0.4608, 0.1512, 0.8851], ["Mg", 0.0137, 0.5197, 0.6304], ["O", 0.0421, 0.2551, 0.5243], ["O", 0.5893, 0.3002, 0.7097], ["Mg", 0.5782, 0.9337, 0.7509], ["O", 0.5084, 0.6934, 0.9594], ["O", 0.9309, 0.4266, 0.844], ["Mg", 0.2329, 0.322, 0.7607], ["Mg", 0.0129, 0.9088, 0.8257], ["Mg", 0.9147, 0.4052, 0.5227], ["O", 0.3725, 0.8759, 0.4529], ["Mg", 0.8124, 0.8962, 0.9064], ["O", 0.9958, 0.3392, 0.6392], ["Nb", 0.0722, 0.2894, 0.5825], ["O", 0.3517, 0.4649, 0.7494], ["O", 0.2598, 0.5683, 0.9623], ["Mg", 0.2896, 0.218, 0.8786], ["Nb", 0.696, 0.6651, 0.7731], ["O", 0.3868, 0.8878, 0.9776], ["O", 0.1081, 0.8566, 0.6288], ["O", 0.234, 0.0489, 0.9437], ["O", 0.7272, 0.1221, 0.6469], ["Mg", 0.9233, 0.5686, 0.9318], ["O", 0.1524, 0.1192, 0.4493], ["Mg", 0.6611, 0.8756, 0.5121], ["Mg", 0.5821, 0.1352, 0.6821], ["O", 0.9672, 0.1891, 0.9483], ["O", 0.3837, 0.9338, 0.7583], ["O", 0.4633, 0.6151, 0.8771], ["Mg", 0.9309, 0.2835, 0.8885], ["O", 0.0139, 0.1251, 0.5969], ["O", 0.6555, 0.8271, 0.8945], ["O", 0.2945, 0.2626, 0.4882], ["Mg", 0.0691, 0.0713, 0.9183], ["Nb", 0.0734, 0.7463, 0.8924], ["Mg", 0.6965, 0.9891, 0.606], ["O", 0.2628, 0.017, 0.5549], ["Mg", 0.0961, 0.0264, 0.6445], ["O", 0.0964, 0.1928, 0.8716], ["Mg", 0.2905, 0.2418, 0.6512], ["O", 0.5794, 0.254, 0.9618], ["O", 0.4694, 0.1986, 0.5488], ["O", 0.2744, 0.0665, 0.6416], ["O", 0.1624, 0.9539, 0.7132], ["O", 0.3322, 0.7889, 0.6973], ["O", 0.7352, 0.0376, 0.9445], ["O", 0.8433, 0.2843, 0.5696], ["O", 0.7165, 0.5766, 0.8273], ["O", 0.4734, 0.5015, 0.4858], ["O", 0.0092, 0.5479, 0.4853], ["O", 0.584, 0.7269, 0.6332], ["Mg", 0.1788, 0.4547, 0.9282], ["Mg", 0.0332, 0.2929, 0.6987], ["Mg", 0.3413, 0.976, 0.6897], ["Mg", 0.1143, 0.4461, 0.8481], ["O", 0.4211, 0.9072, 0.856], ["O", 0.8317, 0.3603, 0.9916], ["Mg", 0.184, 0.8375, 0.5714], ["Mg", 0.7092, 0.3626, 0.9433], ["O", 0.1716, 0.9589, 0.7997], ["Nb", 0.2392, 0.8377, 0.754], ["O", 0.8662, 0.6773, 0.7701], ["Mg", 0.1363, 0.5827, 0.5291], ["Mg", 0.7482, 0.7313, 0.6633], ["Mg", 0.8709, 0.2063, 0.6273], ["Mg", 0.9663, 0.6083, 0.7211], ["Mg", 0.5089, 0.7912, 0.6843], ["O", 0.2393, 0.2656, 0.5911], ["Nb", 0.3895, 0.0947, 0.5877], ["Mg", 0.628, 0.5743, 0.5198], ["O", 0.6918, 0.4489, 0.6427], ["O", 0.0411, 0.4628, 0.5703], ["O", 0.0274, 0.701, 0.9595], ["Mg", 0.4926, 0.2003, 0.8257], ["O", 0.3818, 0.3764, 0.9876], ["O", 0.3274, 0.7316, 0.5822], ["O", 0.4187, 0.4838, 0.6455], ["Mg", 0.9603, 0.3629, 0.7815], ["Mg", 0.4026, 0.3756, 0.5297], ["O", 0.5926, 0.7912, 0.7994], ["Mg", 0.1259, 0.1394, 0.8133], ["O", 0.642, 0.6147, 0.4517], ["Mg", 0.7415, 0.4132, 0.703], ["Mg", 0.5623, 0.5593, 0.6184], ["O", 0.0309, 0.7266, 0.5579], ["O", 0.1307, 0.6972, 0.7331]]}, "structure_after_r2scan": {"lattice_angstrom": [[10.99, 0.0, 0.0], [0.0, 10.99, 0.0], [0.0, 0.0, 31.387]], "sites_fractional": [["Si", 0.0237, 0.0288, 0.4422], ["Si", 0.2491, 0.2287, 0.4386], ["Si", 0.9752, 0.4827, 0.4369], ["Si", 0.271, 0.7635, 0.4411], ["Si", 0.4785, 0.9679, 0.4374], ["Si", 0.7763, 0.2652, 0.4399], ["Si", 0.5186, 0.5236, 0.4357], ["Si", 0.7362, 0.7205, 0.4353], ["Ge", 0.129, 0.373, 0.3985], ["Si", 0.384, 0.1215, 0.3948], ["Ge", 0.117, 0.8678, 0.4005], ["Si", 0.3783, 0.6319, 0.394], ["Ge", 0.6216, 0.3659, 0.3978], ["Si", 0.8837, 0.1294, 0.396], ["Ge", 0.6236, 0.8661, 0.3943], ["Si", 0.8771, 0.6214, 0.392], ["Si", 0.0031, 0.252, 0.3505], ["Ge", 0.2475, 0.9968, 0.3521], ["Si", 0.0003, 0.7499, 0.3506], ["Ge", 0.2515, 0.5016, 0.3514], ["Si", 0.5003, 0.2471, 0.3503], ["Ge", 0.7533, 0.0019, 0.3519], ["Si", 0.4996, 0.7485, 0.3482], ["Ge", 0.746, 0.4955, 0.35], ["Si", 0.1236, 0.1264, 0.3064], ["Si", 0.3764, 0.3736, 0.3064], ["Si", 0.1236, 0.6264, 0.3064], ["Si", 0.3764, 0.8736, 0.3064], ["Si", 0.6236, 0.1264, 0.3064], ["Si", 0.8764, 0.3736, 0.3064], ["Si", 0.6236, 0.6264, 0.3064], ["Si", 0.8764, 0.8736, 0.3064], ["Si", 0.9986, 0.0014, 0.2636], ["Si", 0.2514, 0.2486, 0.2636], ["Si", 0.9986, 0.5014, 0.2636], ["Si", 0.2514, 0.7486, 0.2636], ["Si", 0.4986, 0.0014, 0.2636], ["Si", 0.7514, 0.2486, 0.2636], ["Si", 0.4986, 0.5014, 0.2636], ["Si", 0.7514, 0.7486, 0.2636], ["Ge", 0.1236, 0.3736, 0.2198], ["Si", 0.3764, 0.1264, 0.2198], ["Ge", 0.1236, 0.8736, 0.2198], ["Si", 0.3764, 0.6264, 0.2198], ["Ge", 0.6236, 0.3736, 0.2198], ["Si", 0.8764, 0.1264, 0.2198], ["Ge", 0.6236, 0.8736, 0.2198], ["Si", 0.8764, 0.6264, 0.2198], ["Si", 0.9986, 0.2486, 0.1751], ["Ge", 0.2514, 0.0014, 0.1751], ["Si", 0.9986, 0.7486, 0.1751], ["Ge", 0.2514, 0.5014, 0.1751], ["Si", 0.4986, 0.2486, 0.1751], ["Ge", 0.7514, 0.0014, 0.1751], ["Si", 0.4986, 0.7486, 0.1751], ["Ge", 0.7514, 0.5014, 0.1751], ["Si", 0.1236, 0.1264, 0.1313], ["Si", 0.3764, 0.3736, 0.1313], ["Si", 0.1236, 0.6264, 0.1313], ["Si", 0.3764, 0.8736, 0.1313], ["Si", 0.6236, 0.1264, 0.1313], ["Si", 0.8764, 0.3736, 0.1313], ["Si", 0.6236, 0.6264, 0.1313], ["Si", 0.8764, 0.8736, 0.1313], ["Si", 0.9962, 0.0056, 0.0865], ["Si", 0.2464, 0.248, 0.0859], ["Si", 0.0026, 0.4978, 0.0871], ["Si", 0.2429, 0.7557, 0.0889], ["Si", 0.5018, 0.9996, 0.0867], ["Si", 0.7531, 0.2463, 0.0877], ["Si", 0.4961, 0.5086, 0.092], ["Si", 0.746, 0.7524, 0.0877], ["Ge", 0.1147, 0.3659, 0.0382], ["Si", 0.3828, 0.13, 0.0429], ["Ge", 0.1198, 0.878, 0.0405], ["Si", 0.3816, 0.6419, 0.0504], ["Ge", 0.6154, 0.3797, 0.0499], ["Si", 0.8869, 0.1389, 0.0404], ["Ge", 0.6262, 0.8771, 0.0394], ["Si", 0.8829, 0.6358, 0.0466], ["Si", 0.9657, 0.2842, 0.9821], ["Ge", 0.2706, 0.9924, 0.9969], ["Si", 0.9748, 0.7708, 0.9976], ["Ge", 0.2814, 0.4904, 0.0112], ["Si", 0.4855, 0.2788, 0.002], ["Ge", 0.772, 0.9964, 0.9955], ["Si", 0.4753, 0.7697, 0.9997], ["Ge", 0.7573, 0.4981, 0.0076], ["Mg", 0.2237, 0.5627, 0.7708], ["Mg", 0.3432, 0.9874, 0.8149], ["O", 0.784, 0.7702, 0.4816], ["O", 0.5115, 0.9603, 0.6916], ["O", 0.0909, 0.5567, 0.8902], ["O", 0.9092, 0.6393, 0.6593], ["O", 0.121, 0.4334, 0.7879], ["Mg", 0.8154, 0.9976, 0.6803], ["Mg", 0.6115, 0.126, 0.5173], ["O", 0.2384, 0.7, 0.4863], ["Mg", 0.5299, 0.3426, 0.6516], ["Mg", 0.6082, 0.8995, 0.8475], ["O", 0.502, 0.9638, 0.5918], ["O", 0.2664, 0.3788, 0.8783], ["Mg", 0.1682, 0.7338, 0.6708], ["O", 0.7278, 0.0076, 0.5447], ["Mg", 0.3511, 0.9162, 0.9121], ["Mg", 0.2848, 0.4725, 0.6876], ["O", 0.7382, 0.2724, 0.8901], ["O", 0.7912, 0.9618, 0.8422], ["O", 0.8066, 0.8682, 0.6355], ["O", 0.5469, 0.7314, 0.5303], ["Mg", 0.6218, 0.6508, 0.913], ["O", 0.6423, 0.5101, 0.7411], ["Mg", 0.482, 0.7881, 0.5845], ["O", 0.7343, 0.529, 0.9494], ["Mg", 0.0383, 0.048, 0.7335], ["Mg", 0.1638, 0.1181, 0.5122], ["O", 0.9108, 0.4113, 0.7225], ["Mg", 0.3782, 0.6417, 0.5217], ["O", 0.2388, 0.7706, 0.9037], ["O", 0.3046, 0.1656, 0.8105], ["O", 0.5528, 0.4586, 0.5631], ["Mg", 0.8948, 0.6659, 0.5171], ["Mg", 0.8765, 0.1169, 0.5311], ["O", 0.991, 0.0185, 0.4923], ["Mg", 0.7211, 0.4092, 0.579], ["O", 0.6517, 0.7492, 0.7183], ["O", 0.1681, 0.5632, 0.6497], ["O", 0.0726, 0.2092, 0.7587], ["O", 0.7412, 0.2084, 0.4857], ["Mg", 0.6131, 0.1388, 0.914], ["O", 0.8756, 0.8687, 0.9779], ["O", 0.7422, 0.0028, 0.7377], ["O", 0.0043, 0.3903, 0.943], ["Mg", 0.7234, 0.3688, 0.8349], ["Mg", 0.5143, 0.3911, 0.7547], ["O", 0.5368, 0.3504, 0.8173], ["Mg", 0.3566, 0.6454, 0.9249], ["O", 0.5516, 0.9972, 0.4808], ["O", 0.303, 0.7003, 0.795], ["O", 0.8815, 0.6846, 0.8919], ["Nb", 0.7758, 0.0657, 0.7928], ["O", 0.9667, 0.0987, 0.6801], ["O", 0.2835, 0.5007, 0.5446], ["Mg", 0.4275, 0.4338, 0.8575], ["Mg", 0.8903, 0.6007, 0.8353], ["O", 0.4528, 0.1918, 0.6358], ["O", 0.5923, 0.0439, 0.8027], ["O", 0.9484, 0.0213, 0.7862], ["Mg", 0.2894, 0.5539, 0.6033], ["Mg", 0.4378, 0.7245, 0.8345], ["O", 0.7887, 0.531, 0.5363], ["O", 0.0043, 0.9032, 0.8929], ["O", 0.2062, 0.3112, 0.6947], ["Mg", 0.949, 0.7729, 0.6134], ["O", 0.0385, 0.7273, 0.8325], ["O", 0.7962, 0.2343, 0.7955], ["O", 0.8729, 0.378, 0.4533], ["O", 0.4546, 0.1431, 0.8836], ["Mg", 0.0063, 0.5086, 0.6301], ["O", 0.0364, 0.2513, 0.5215], ["O", 0.5837, 0.2849, 0.7085], ["Mg", 0.5727, 0.9152, 0.7507], ["O", 0.5033, 0.6809, 0.9602], ["O", 0.925, 0.4064, 0.8431], ["Mg", 0.2278, 0.3076, 0.7588], ["Mg", 0.9777, 0.8959, 0.828], ["Mg", 0.9064, 0.3985, 0.5205], ["O", 0.3663, 0.8764, 0.4506], ["Mg", 0.8128, 0.8676, 0.9087], ["O", 0.9882, 0.327, 0.6371], ["Nb", 0.0631, 0.2833, 0.58], ["O", 0.3467, 0.4496, 0.7474], ["O", 0.2514, 0.5567, 0.9614], ["Mg", 0.2826, 0.202, 0.8761], ["Nb", 0.6912, 0.6479, 0.7719], ["O", 0.3849, 0.8771, 0.9776], ["O", 0.1015, 0.8469, 0.6278], ["O", 0.234, 0.0333, 0.9422], ["O", 0.7202, 0.1089, 0.6446], ["Mg", 0.9218, 0.5545, 0.9317], ["O", 0.1501, 0.1144, 0.447], ["Mg", 0.6533, 0.8703, 0.5104], ["Mg", 0.5742, 0.1213, 0.68], ["O", 0.9654, 0.1717, 0.9477], ["O", 0.3811, 0.9152, 0.7601], ["O", 0.4645, 0.5941, 0.8779], ["Mg", 0.9272, 0.2676, 0.89], ["O", 0.0023, 0.1149, 0.5914], ["O", 0.6516, 0.8112, 0.8967], ["O", 0.2907, 0.2571, 0.4868], ["Mg", 0.0676, 0.0551, 0.9181], ["Nb", 0.0727, 0.7316, 0.8911], ["Mg", 0.6896, 0.9769, 0.6038], ["O", 0.2561, 0.0084, 0.5536], ["Mg", 0.0886, 0.0195, 0.6382], ["O", 0.0914, 0.1733, 0.8693], ["Mg", 0.2831, 0.2317, 0.6494], ["O", 0.5712, 0.2472, 0.9617], ["O", 0.4624, 0.1892, 0.5476], ["O", 0.2672, 0.0555, 0.6404], ["O", 0.159, 0.9342, 0.7143], ["O", 0.3275, 0.7743, 0.6962], ["O", 0.7284, 0.0256, 0.9425], ["O", 0.836, 0.2781, 0.5674], ["O", 0.7142, 0.5539, 0.8241], ["O", 0.4685, 0.4977, 0.4835], ["O", 0.0032, 0.5417, 0.4839], ["O", 0.5773, 0.7155, 0.6315], ["Mg", 0.1728, 0.4387, 0.9284], ["Mg", 0.0272, 0.2819, 0.6969], ["Mg", 0.3315, 0.9595, 0.6891], ["Mg", 0.1084, 0.4264, 0.8476], ["O", 0.4243, 0.8905, 0.8569], ["O", 0.8279, 0.3487, 0.9904], ["Mg", 0.1778, 0.828, 0.5705], ["Mg", 0.7056, 0.3493, 0.9432], ["O", 0.1691, 0.9341, 0.8021], ["Nb", 0.234, 0.8226, 0.7572], ["O", 0.86, 0.6651, 0.7682], ["Mg", 0.1302, 0.5766, 0.5274], ["Mg", 0.7408, 0.7196, 0.6625], ["Mg", 0.8628, 0.1954, 0.6247], ["Mg", 0.9622, 0.5945, 0.7212], ["Mg", 0.5018, 0.7775, 0.6835], ["O", 0.229, 0.2546, 0.5893], ["Nb", 0.384, 0.0847, 0.5863], ["Mg", 0.6214, 0.5691, 0.5182], ["O", 0.6826, 0.4364, 0.641], ["O", 0.0334, 0.4558, 0.569], ["O", 0.0246, 0.6931, 0.9576], ["Mg", 0.492, 0.1816, 0.8243], ["O", 0.3777, 0.3707, 0.9871], ["O", 0.3208, 0.7222, 0.5798], ["O", 0.4092, 0.4723, 0.6435], ["Mg", 0.9562, 0.3437, 0.7806], ["Mg", 0.3976, 0.3697, 0.5283], ["O", 0.589, 0.7714, 0.7993], ["Mg", 0.1182, 0.1161, 0.8104], ["O", 0.6389, 0.6105, 0.4494], ["Mg", 0.7348, 0.4003, 0.7016], ["Mg", 0.5529, 0.5479, 0.6172], ["O", 0.0252, 0.7188, 0.556], ["O", 0.1273, 0.6803, 0.7337]]}, "definitions": "The barrier for holes is the channel's valence edge less the insulator's, and that for electrons is the insulator's conduction edge less the channel's. By our own rule, the glass's valence edge passes over one filled level for every 20 anions, which in oxides usually puts it 0.2 to 0.7 eV under the highest, and with nitrogen can put it further. Its conduction edge passes over up to as many empty levels that are spread over fewer than ten atoms.", "run_times": ["r²SCAN and HSE06 on the channel's crystal in our DFT code (8 atoms): 120 s on 16 vCPUs (Intel Xeon).", "melt, quench and vibrations of the glass with PET-MAD, 6 runs (125 atoms): 2,268 to 2,381 s each on 4 vCPUs (AMD EPYC).", "r²SCAN relaxation of the glass in our DFT code, 6 runs (125 atoms): 158 to 848 s each on 16 vCPUs (Intel Xeon).", "levels of the glass in our DFT code, once with HSE06 and twice with dielectric-dependent PBE0, 6 runs (125 atoms): 310 to 612 s each on 16 vCPUs (AMD EPYC, Intel Xeon).", "melt and quench of the insulator on the channel with PET-MAD, 10 runs (243 atoms): 955 to 2,153 s each on 16 vCPUs (AMD EPYC, Intel Xeon).", "r²SCAN relaxation of the stack in our DFT code, 10 runs (243 atoms): 120 to 474 s each on 16 vCPUs (AMD EPYC, Intel Xeon)."]}